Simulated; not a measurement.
{"title": "HF splitting its H–F bond, from starts over La and O, on hydroxylated hexagonal La₂O₃(0001), with 10.0 OH per nm²", "sort": "an etchant's dissociation", "process": "chemical etching, by neutral molecules or atoms in a vacuum, with no ions, light or solvent", "equation": "the surface + HF(g) → F (on 1 La) + H (on 1 OH), with the surface's La73–O102 parted", "notation": "A star marks an atom that is bound to the rest of the solid, a dot a dangling bond, and (g) one molecule or atom in the gas.", "surface": "hydroxylated hexagonal La₂O₃(0001), with 10.0 OH per nm².", "molecules": ["HF, hydrogen fluoride"], "series": [{"series": "A molecule parts over two of the surface's atoms (the proton's relay: none; the surface: hydroxylated hexagonal La₂O₃(0001), with 10.0 OH per nm²; the atoms to which its halves are drawn: La and O)", "what_changes": "the etchant", "here": "HF"}, {"series": "A molecule parts over two of the surface's atoms (the etchant: HF; the proton's relay: none; the atoms to which its halves are drawn: a cation and O)", "what_changes": "the surface and its site", "here": "hydroxylated hexagonal La₂O₃(0001), with 10.0 OH per nm²; La and O"}], "method": {"slab": "The slab was cut from the bulk crystal, with 2 layers of five planes, of which the lowest is held. Water was split on it, at places that were sought with the learned potential PET-MAD and ranked in r²SCAN+rVV10. Its top layer is an oxyhydroxide, with one OH in twelve buried. Its back is bare and relaxed. For this record DFT relaxed all but the 45 held atoms of the slab's 108 (La₃₆H₁₂O₆₀), in a periodic cell of 11.79 by 11.79 Å at 120° (1.20 nm²) that is 27.5 Å high. The cell's sides and the held atoms' places were set beforehand, with our DFT code, another plane-wave PAW code.", "dft": "Plane-wave PAW DFT in VASP 6.6.1, with a cutoff of 500 eV, the Γ point alone, Gaussian smearing of 0.01 eV and a dipole correction. Each gas is one molecule in a box, at the same cutoff. The PAW datasets are VASP's F_GW_new, H_GW, La_GW and O_GW_new, whose projectors are applied in real space on slabs. Structures were converged on r²SCAN+rVV10's own forces, to 0.03 eV/Å unless a doubt says otherwise, by our optimiser, in which a learned potential only chooses the next point. Each energy is then a single point from a fresh start, with its total moment held at a whole number. Where a closed shell on a slab had orbitals that polarise easily, or a narrow gap, a start with opposed moments was tried too, and a triplet if that won, if the gap was narrow or, in r²SCAN+rVV10, if one atom had filled and empty levels close together. A molecule with a small gap was tried at other total moments. Other methods began from r²SCAN+rVV10's moments, and on a slab kept an open shell's total. The lowest state is given, and that search can miss a lower one. The values in HSE06-D3(BJ), rev-vdW-DF2 and RPBE are such single points on r²SCAN+rVV10's structures, and not those methods' own minima or saddles. RPBE has no dispersion term, so can put a state that dispersion binds, as it does a large adsorbed molecule, far too high. Short launches in RPBE start each run, seed its spins, and print the charges of r²SCAN+rVV10's orbitals, which they then hold still. Their energies and forces, of which VASP can warn, aren't used. HSE06's exact exchange is on VASP's coarser grid (PRECFOCK = Fast), which by an estimate puts about 1% of such cases off by 0.02 to 0.05 eV, or over 10% of a small value.", "search": "Paths were searched with the potential PET-MAD (PET-MAD-S 1.6, learned from r²SCAN without spin), with D3(BJ) added. From 8 choices of reacting atoms it relaxed 128 poses with the bonds half made, tried to climb from 21 of them to saddles, and drove the bonds from 16 other starts, and found 16 paths, repeats included. One of the lowest paths was then tried in DFT. A lower path, or another reaction altogether, may exist. Any barrier between the gas and the path's start wasn't searched for in DFT. Beside those counts, a second search from 34 new starts, with another learned potential, offered DFT no further path. DFT also relaxed an adsorbed form that an earlier search had met on this surface, for this step or another. That gave the adsorbed complex, in which the gas lies 5.1 Å from the nearest of the surface's reacting atoms.", "zero_point_terms": "They are harmonic, from the vibrations of 7 atoms at and around the reacting bonds, with all the others held. DFT's are from central differences of 0.03 Å, which soften the turning of an X–H, so that a free H₂'s or HF's reads up to about 200i cm⁻¹. "}, "known_errors": ["This sort of step hasn't been checked against measurements. Where 17 saddles from the same search were set against experiments, mostly for small molecules on silicon and metals, r²SCAN+rVV10's energy from the gas was off by 0.38 eV on average (70% of their mean size), and too low in 16. These checks, and any counts of repeated searches, are from calculations in our DFT code, another code. The quickest 26 of 28 steps that were searched afresh in both codes had the same sort of outcome, though in one a search found only a part of the path. Their r²SCAN+rVV10 barriers and other energies differed by a mean 0.018 eV (under 2%), and by at most 0.05 eV but for two reaction energies (0.13 and 0.28 eV), whose searches probably found different products. The other 2 weren't compared.", "In a random 44 steps with a whole barrier, a harder search from another seed moved that by a mean 0.04 eV (3%), and lowered no highest saddle by over 0.05 eV, but in two it found only a barrier 0.3 or 0.5 eV (5 or 48%) higher. Of eight with a partial or stray path, it lowered one by 1.05 eV (75% of those barriers' mean). Of 11 with no barrier, it gave a saddle in one. ", "Energies are electronic ones, extrapolated to no smearing, with no zero-point, thermal or entropy terms and no spin–orbit coupling. They hold for this slab and coverage, and the slab's size wasn't varied for this case."], "doubts": ["The ending has many forms. This is the lowest that a search found in this cell, and an adsorbate may bring about a lower one."], "reacting_bonds": {"mechanism_searched": "The molecule's F is drawn towards La, but may end elsewhere. Its H is drawn towards O, but may end elsewhere.", "site_and_mechanism": "over two bonded atoms", "bonds_to_break": ["F109–H110"], "pairs_that_the_search_drew_together": ["La75–F109", "O82–H110"]}, "outcome": "No barrier was found along this path. DFT followed it downhill to the reacted state. It starts 0.18 eV below the reactants apart, with the gas's nearest atom 2.6 Å from one of the surface's. The gas can also stay whole, as the adsorbed complex, and the barrier from that is unknown.", "values": [{"quantity": "barrier from the path's start to its end", "definition": "No saddle was found, in r²SCAN+rVV10. The other methods didn't test that.", "eV": {"r²SCAN+rVV10": 0.0}}, {"quantity": "adsorption energy", "definition": "The energy of the adsorbed complex less that of the reactants apart. It's negative where the gas binds, before it reacts. Only places near the reacting sites were searched.", "eV": {"r²SCAN+rVV10": -1.1, "HSE06-D3(BJ)": -1.06, "rev-vdW-DF2": -1.03, "RPBE": -0.74}, "agreement": "The slab's 3 methods with dispersion agree on the sign, and span 0.07 eV, or 6% of r²SCAN+rVV10's value. RPBE, without dispersion, has the same sign as r²SCAN+rVV10.", "zero_point_term_to_add_eV": {"r²SCAN+rVV10": 0.04}}, {"quantity": "reaction energy", "definition": "The energy of the path's end less that of the reactants apart. It's negative where the step releases energy. The product is the minimum in which this path ends, and may not be the lowest.", "eV": {"r²SCAN+rVV10": -1.19, "HSE06-D3(BJ)": -1.11, "rev-vdW-DF2": -1.1, "RPBE": -0.76}, "agreement": "The slab's 3 methods with dispersion agree on the sign, and span 0.09 eV, or 8% of r²SCAN+rVV10's value. RPBE, without dispersion, has the same sign as r²SCAN+rVV10.", "zero_point_term_to_add_eV": {"r²SCAN+rVV10": 0.1}}, {"quantity": "reaction energy to the lowest product found", "definition": "The energy of the same bond's splitting, to the lowest product of a separate search over sites and conformers, which a learned potential proposed and DFT relaxed. No path to that product was calculated. This case's series take this value. Its route or site: over two bonded atoms. In it La75 is bonded to F109, O70, O69, O89, O82, O87 and O65; O82 is bonded to H110, La81, La76 and La75; F109 is bonded to La75; H110 is bonded to O82. The lowest product also has O65–La81 formed, and La55–O82, O65–La77 and La81–O102 parted, which its energy includes.", "eV": {"HSE06-D3(BJ)": -1.79, "rev-vdW-DF2": -1.71, "RPBE": -1.27}}], "states": {"about": "All of these are r²SCAN+rVV10's, unless a key names another method. An atom's number is its place in the cell, and a bonded neighbour is any atom within about 1.3 times the sum of the covalent radii, which at a saddle can be a mere contact. Energies count from the surface before the step, with any arriving gas far away. Stiff vibrations are the harmonic ones above 1300 cm⁻¹, of the atoms around the reacting bonds alone. A slab's gap and edges are those of the whole thin slab at its k-points, surface states and underside included, so they aren't the material's own. Where a molecule has no bound empty level, its LUMO is a state of its box. The dipole is the whole cell's, and is positive where its positive end is on top. Bader's charges are from VASP's smooth valence density, in basins that critic2 found, and in tests lay up to 0.23 e from those of our DFT code (about 6% of Si's, and 10% of H's). ", "in_order": [{"state": "the surface before the step", "is": "a minimum", "bonded_neighbours_Å": {"La75": "O82 2.32, O70 2.40, O89 2.41, O69 2.43, O87 2.63, O65 2.80, O91 2.83", "O82": "La81 2.32, La75 2.32, La76 2.42, La55 2.54"}, "bader_charges_e": {"La75": 2.13, "O82": -1.37}, "gap_eV": {"r²SCAN+rVV10": 3.76, "HSE06-D3(BJ)": 4.35}, "band_edges_from_the_vacuum_eV": {"r²SCAN+rVV10": {"highest_filled": -4.61, "lowest_empty": -0.85}, "HSE06-D3(BJ)": {"highest_filled": -5.24, "lowest_empty": -0.89}}, "dipole_e_Å": 0.69}, {"state": "the arriving gas", "is": "a molecule of HF", "lengths_Å": {"F109–H110": 0.92}, "stiff_vibrations_per_cm": [4055], "bonded_neighbours_Å": {"F109": "H110 0.92", "H110": "F109 0.92"}, "bader_charges_e": {"F109": -0.77, "H110": 0.77}, "homo_lumo_gap_eV": {"r²SCAN+rVV10": 9.72, "HSE06-D3(BJ)": 10.73}}, {"state": "the adsorbed complex", "is": "a minimum off the path, the lowest that was found with the gas whole, which may lie at another site", "energy_eV": -1.1, "lengths_Å": {"F109–H110": 1.09, "H110–O101": 1.26, "F109–H96": 1.88}, "stiff_vibrations_per_cm": [1346, 1530], "bonded_neighbours_Å": {"H96": "O93 0.97", "O101": "H104 0.96, La80 2.57, La78 2.58", "F109": "H110 1.09", "H110": "F109 1.09"}, "bader_charges_e": {"H96": 0.65, "O101": -1.35, "F109": -0.81, "H110": 0.7, "sum over the atoms from the gas": -0.11}, "gap_eV": {"r²SCAN+rVV10": 3.93, "HSE06-D3(BJ)": 4.59}, "dipole_e_Å": 0.32}, {"state": "the path's start", "is": "no minimum, but the point from which DFT's free relaxation began, as the potential's search placed it", "energy_eV": -0.18, "lengths_Å": {"F109–H110": 0.93, "La75–F109": 4.76, "O82–H110": 4.16}}, {"state": "the path's end", "is": "a minimum", "energy_eV": -1.19, "lengths_Å": {"F109–H110": 1.49, "La75–F109": 2.48, "O82–H110": 2.83}, "stiff_vibrations_per_cm": [1389, 2626], "bonded_neighbours_Å": {"La75": "O82 2.33, O69 2.42, O70 2.45, O89 2.51, O87 2.63, O91 2.91, F109 2.48", "O82": "La75 2.33, La81 2.33, La76 2.39, La55 2.51", "F109": "La75 2.48", "H110": "O102 1.02"}, "bader_charges_e": {"La75": 2.13, "O82": -1.36, "F109": -0.82, "H110": 0.7, "sum over the atoms from the gas": -0.13}, "gap_eV": {"r²SCAN+rVV10": 3.95, "HSE06-D3(BJ)": 4.66}, "dipole_e_Å": 0.46, "other_bonds_since_the_reactants": "O65–La81 and O102–H110 formed, and La73–O102 parted"}]}, "structures": {"about": "Positions in Å of the reacting groups and the atoms that hold them, with the vacuum along +z. The minima and saddles are r²SCAN+rVV10's. The slab is periodic in its plane, so two bonded atoms may be printed a cell apart.", "the path's start": "La55 0.00 2.25 12.80; O65 0.15 -0.36 14.26; O69 3.64 0.13 14.41; O70 2.50 3.16 14.34; La75 1.92 1.26 15.70; La76 -0.01 4.60 16.21; La81 -2.17 1.39 15.87; O82 -0.11 2.35 15.34; O87 4.15 2.23 16.74; O89 1.83 -0.84 16.90; O91 1.78 3.46 17.45; O102 -1.87 3.53 17.44; F109 0.50 1.68 20.23; H110 0.12 2.08 19.48", "the path's end": "La55 0.01 2.26 12.77; O65 -0.14 -0.30 14.24; O69 3.65 0.20 14.39; O70 2.59 3.25 14.30; La75 2.06 1.38 15.80; La76 -0.01 4.64 16.19; La81 -1.91 1.22 15.63; O82 0.05 2.43 15.28; O87 4.30 2.39 16.74; O89 1.73 -0.94 16.70; O91 1.95 3.83 17.37; O102 -0.98 2.54 17.92; F109 1.21 1.33 18.13; H110 -0.10 2.04 18.08"}, "run_times": ["search for the step's paths with the learned potential PET-MAD and D3(BJ) (110 atoms): 1,631 s on 16 vCPUs (AMD EPYC).", "starts for a second search with the learned potential PET-MAD and D3(BJ) (110 atoms): 442 s on 8 vCPUs (AMD EPYC).", "searches for saddles and their ends with a learned potential, and not DFT (110 atoms): 20 s on one shared H100.", "r²SCAN+rVV10 relaxation in VASP, with the learned potential PET-MAD choosing the steps, 6 runs (108 to 110 atoms): 795 to 10,209 s each on 32 vCPUs (AMD EPYC, Intel Xeon).", "r²SCAN+rVV10 single point in VASP, after a rough start in RPBE, 7 runs (108 to 110 atoms): 591 to 1,249 s each on 32 vCPUs (AMD EPYC, Intel Xeon).", "r²SCAN+rVV10 relaxation of a molecule in VASP, with the learned potential PET-MAD choosing the steps (2 atoms): 112 s on 8 vCPUs (AMD EPYC).", "r²SCAN+rVV10 single point of a molecule in VASP, after a rough start in RPBE (2 atoms): 94 s on 8 vCPUs (AMD EPYC).", "r²SCAN+rVV10 search for saddles and their ends in VASP, with the learned potential PET-MAD choosing the steps (110 atoms): 4,099 s on 32 vCPUs (Intel Xeon).", "search for the lowest product with the learned potential PET-MAD and D3(BJ) (110 atoms): 319 s on 16 vCPUs (Intel Xeon).", "rev-vdW-DF2 single point in VASP, after a rough start in RPBE, 4 runs (108 to 110 atoms): 719 to 1,098 s each on 16 vCPUs (AMD EPYC, Intel Xeon).", "RPBE single point in VASP, after a rough start in RPBE, 4 runs (108 to 110 atoms): 571 to 852 s each on 16 vCPUs (AMD EPYC, Intel Xeon).", "HSE06-D3(BJ) single point in VASP, after a rough start in RPBE, 4 runs (108 to 110 atoms): 1,389 to 2,862 s each on 32 vCPUs (AMD EPYC, Intel Xeon).", "rev-vdW-DF2 single point of a molecule in VASP, after a rough start in RPBE (2 atoms): 34 s on 8 vCPUs (AMD EPYC).", "RPBE single point of a molecule in VASP, after a rough start in RPBE (2 atoms): 20 s on 8 vCPUs (AMD EPYC).", "HSE06-D3(BJ) single point of a molecule in VASP, after a rough start in RPBE (2 atoms): 30 s on 8 vCPUs (AMD EPYC).", "r²SCAN+rVV10 force constants by finite differences in VASP, 3 runs (108 to 110 atoms): 5,987 to 11,467 s each on 32 vCPUs (AMD EPYC, Intel Xeon).", "r²SCAN+rVV10 force constants by finite differences in VASP (2 atoms): 263 s on 8 vCPUs (AMD EPYC)."]}